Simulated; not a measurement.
{"formula": "Cr4Mn3", "space_group": "I4/mmm", "property": "electric field gradients and quadrupole couplings", "method": {"name": "r²SCAN", "program": "dft", "known_error": "In our tests on 74 crystals, none a known magnet or with a U, 83 quadrupole couplings lay typically 10% from the measured ones, but small ones can be far off, and in four salts with nearly degenerate d orbitals Fe's Mössbauer splittings were mostly 1.6 to 3 times too large."}, "notes": ["The gradients are for atoms at rest. Vzz is the tensor's principal value of largest size. A coupling is the size of eQVzz/h, for the isotope's tabulated quadrupole moment Q (Stone, IAEA, INDC(NDS)-0833, 2021). A site's number counts its element's sites in the structure's order.", "The gradients are those of the magnetic state, whose order, uneven filling of the orbitals or slight distortion can give a site a gradient or an asymmetry that the structure's symmetry forbids. Where it makes a site's atoms differ, the largest is given. An NQR line leaves out the hyperfine field of that order, which would split it.", "The remaining notes are on the crystal's structure and ground state.", "r²SCAN puts the magnetic metals Cr, Fe and Co too low in energy beside many of their compounds, so one that has been made can seem unstable, most of all where that element is among its competing phases.", "r²SCAN can give a metal moments that are too large, or that the real one lacks, and can choose the wrong order.", "r²SCAN's large moments on Cr or Mn made several metals' volumes over 5% too large in our tests."], "caution": "Some of these results are doubtful; see the notes after them.", "values": {"sites": {"Cr1": {"Vzz_1e21_V_per_m2": 0.02}, "Cr2": {"Vzz_1e21_V_per_m2": -0.29, "asymmetry": 0.0, "isotope": "53Cr", "quadrupole_coupling_size_MHz": 1.07, "highest_NQR_line_MHz": 0.535}, "Mn1": {"Vzz_1e21_V_per_m2": 0.17, "asymmetry": 0.0, "Vzz_axis": "along c", "isotope": "55Mn", "quadrupole_coupling_size_MHz": 1.33, "highest_NQR_line_MHz": 0.4}, "Mn2": {"Vzz_1e21_V_per_m2": -0.52, "asymmetry": 0.0, "Vzz_axis": "along c", "isotope": "55Mn", "quadrupole_coupling_size_MHz": 4.12, "highest_NQR_line_MHz": 1.24}}}, "structure": {"cell": {"a": 2.978, "c": 22.146}, "sites": [["Cr", "4e", 0, 0, 0.1391], ["Cr", "4e", 0, 0, 0.43], ["Mn", "2a", 0, 0, 0], ["Mn", "4e", 0, 0, 0.2888]], "relaxed_in": "r²SCAN", "starting_structure": "a calculated one from the Alexandria database"}, "ground_state": {"method": "r²SCAN", "program": "dft", "energy_above_hull_meV_per_atom": 25, "magnetic_order": "antiferromagnetic"}, "notes_on_the_results": {"notes": ["At Mn1, a coarser mesh of k-points changes the gradient by 16%.", "By Löwdin's projections, Mn1's d orbitals hold 5.56 electrons, and dxy + dx²−y² − (dxz + dyz)/2 − dz² is +0.02, with z along the axis of Vzz; Mn2's d orbitals hold 5.54 electrons, and dxy + dx²−y² − (dxz + dyz)/2 − dz² is −0.03, with z along the axis of Vzz. These counts move charge from anions to cations, so they compare only between sites with like neighbours, and to about 0.03 electron. A positive imbalance makes Vzz more positive, but uneven p orbitals, which aren't counted, often outweigh it.", "At Cr1 and Cr2, a coarser mesh of k-points may change the gradient by up to a quarter, or by 0.04 × 10²¹ V/m² where it is small.", "At Cr1 the asymmetry comes out as 0.00, and 53Cr's coupling and highest NQR line as 0.061 and 0.031 MHz. Only Vzz is given as a value, and it shows only that the gradient is near zero, since in a metal so small a one may be mostly the k-mesh's noise."]}, "run_times": {"this_property": ["r²SCAN single point with electric field gradients, 2 runs (14 atoms, spin-polarised): 34 s (576 k-points) and 39 s (900 k-points) on 16 vCPUs (AMD EPYC).", "r²SCAN single point (14 atoms, 576 k-points, spin-polarised): 31 s on 16 vCPUs (AMD EPYC).", "Together these used 28 vCPU-minutes."]}}